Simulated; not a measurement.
{"formula": "TlBa2MnCl8", "space_group": "P-1", "property": "magnetic ground state among collinear orders", "method": {"name": "r²SCAN+U+rVV10 (U = 1.7 eV on Mn)", "program": "dft", "known_error": "On oxides and halides with a U in our tests, it told rightly whether a magnet has a net moment or is an antiferromagnet in 158 of 184, missed measured ordered moments by 0.3 μB on average, and gave an order to 10 of 11 that really have none. Its competing phases and elements may have used any of our builds. Put on one zero, their energies agreed within 0.13 meV per atom in nine of ten, but about one magnetic run in fifty ended in another state."}, "notes": ["The moments are spins alone, and a site's is that within a sphere whose radius is about 0.4 of its atom's shortest bond.", "A label such as Cl1 counts that element's sites, in the structure's order.", "The values with spin–orbit coupling rest on a further run, with no atom moved and the spins started along c. All the others leave it out.", "In our tests on five chlorides and bromides, the gap in r²SCAN with a U was up to 1.5 eV too narrow."], "caution": "Some of these results are doubtful; see the notes after them.", "values": {"magnetic_order": "ferromagnetic", "kind_of_order_is_decided_in_this_method": false, "net_moment_μB_per_formula_unit": 4.0, "magnetisation_T": 0.14, "site_moments_μB": {"Mn": 3.78, "Cl1": -0.04, "Cl2": 0.04, "Cl3": -0.04}, "with_spin_orbit": {"sizes_of_spin_moments_μB": {"Mn": 3.78}, "net_spin_moment_μB_per_formula_unit": 4.0}, "without_it_on_the_same_k_points": {"sizes_of_spin_moments_μB": {"Mn": 3.78}, "net_spin_moment_μB_per_formula_unit": 4.0}, "list_of_orders": [{"order": "spins opposed in all of the Mn–Mn pairs at 5.87 Å, none at 6.83 Å and all at 8.72 Å", "energy_meV_per_magnetic_atom": -0.2}, {"order": "spins opposed in all of the Mn–Mn pairs at 5.87 Å, none at 6.83 Å and none at 8.72 Å", "energy_meV_per_magnetic_atom": -0.2}, {"order": "parallel spins", "energy_meV_per_magnetic_atom": 0}, {"order": "spins opposed in none of the Mn–Mn pairs at 5.87 Å, none at 6.83 Å and all at 8.72 Å", "energy_meV_per_magnetic_atom": 0.0}]}, "structure": {"cell": {"a": 6.828, "b": 5.867, "c": 8.72, "alpha": 73.76, "beta": 88.78, "gamma": 84.62}, "sites": [["Tl", "1a", 0, 0, 0], ["Ba", "2i", 0.479, 0.3255, 0.2868], ["Mn", "1b", 0, 0, 0.5], ["Cl", "2i", -0.0101, 0.3202, 0.2732], ["Cl", "2i", 0.2913, 0.7934, 0.3719], ["Cl", "2i", 0.2286, 0.1625, 0.6169], ["Cl", "2i", 0.6345, 0.7227, 0.0303]], "relaxed_in": "r²SCAN+U+rVV10 (U = 1.7 eV on Mn)", "starting_structure": "a calculated one from the Alexandria database"}, "ground_state": {"method": "r²SCAN+U+rVV10", "program": "dft", "energy_above_hull_meV_per_atom": 84}, "notes_on_the_results": {"notes": ["By their coarse meshes of k-points, the list's energies can be several meV off.", "The crystal's relaxation moved far from the starting structure.", "The magnetic order is undecided, since the lowest states are too close to rank with confidence. One of them has opposed spins and no net moment, and the values are for another.", "No state is clearly lower than this one, of those found from 13 collinear starts. The list's distances and energies, per Mn, are from rougher runs with fewer k-points, on the structure relaxed from parallel spins. With the full k-points, and relaxed only where that promised a gain, the best other state lies 0.2 meV per Mn lower. That is so slight that parallel spins are shown by convention. The list leaves out further states, from +5.1 up.", "The electrons with a U may settle in several states, and this is the lowest that a search found in this cell."]}}